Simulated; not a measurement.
{"formula": "C8H24Ge4MnN2S10", "space_group": "I-4", "property": "band gap", "method": {"name": "HSE06, without phonons or spin–orbit coupling", "program": "dft", "known_error": "In our tests on eight chalcogenides of divalent manganese, HSE06 missed the measured gap by 0.3 eV on average, and was about 1 eV too narrow in the one oxide."}, "notes": ["Whether the gap is direct is judged in the zone of the magnetic cell, which is twice as large as the crystal's primitive cell and folds its bands.", "Excitations within a partly filled d shell can absorb light far below this gap.", "The remaining notes are on the crystal's structure and ground state.", "r²SCAN+rVV10 can choose the wrong magnetic order, or give one to a crystal that really has none."], "structure": {"cell": {"a": 9.403, "c": 14.201}, "sites": [["N", "2a", 0, 0, 0], ["N", "2c", 0, 0.5, 0.25], ["H", "8g", 0.0386, 0.1485, 0.1053], ["H", "8g", 0.0812, 0.1392, 0.8967], ["H", "8g", 0.0577, 0.3578, 0.1444], ["H", "8g", 0.0561, 0.7148, 0.2342], ["H", "8g", 0.0974, 0.3723, 0.3532], ["H", "8g", 0.0834, 0.7934, 0.016], ["Mn", "2b", 0, 0, 0.5], ["Ge", "8g", 0.0734, 0.3233, 0.6606], ["C", "8g", 0.0345, 0.6237, 0.189], ["C", "8g", 0.0503, 0.8814, 0.0608], ["S", "4f", 0, 0.5, 0.5659], ["S", "8g", 0.1076, 0.7562, 0.7477], ["S", "8g", 0.1679, 0.1555, 0.5778]], "relaxed_in": "r²SCAN+rVV10", "starting_structure": "a calculated one from the Materials Project"}, "values": {"band_gap_eV": 3.39, "gap_type": "indirect", "least_direct_gap_eV": 3.46}, "ground_state": {"method": "r²SCAN+rVV10", "program": "dft", "energy_above_hull_meV_per_atom": 52, "band_gap_eV": 2.25, "magnetic_order": "antiferromagnetic"}, "notes_on_the_results": {"notes": ["The remaining notes are on the crystal's structure and ground state.", "The spins lie 9.4 Å or more apart and hardly couple, so they would be paramagnetic at all but the lowest temperatures."]}, "run_times": {"this_property": ["HSE06 single point with band energies (98 atoms, 4 k-points, bands at 3 k-points, spin-polarised): 88 s on 32 vCPUs (AMD EPYC)."]}}